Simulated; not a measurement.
{"material": "amorphous SiO₂/largely crystalline HfO₂ with an oxide layer of 75% Zr and 25% Pm", "family": "dipole layers between amorphous silica and largely crystalline hafnia", "design": {"dopant": "Zr", "codopant": "Pm", "share": 25}, "added_cations_1e14_per_cm2": {"Pm": 1.81, "Zr": 5.44}, "method": "Learned potentials made this structure. NEP89 quenched the two films, and PET-MAD relaxed them, and then, with every mass set to 25 u, melted the middle of the stack at 5000 K, held it at 3200 K for 4.5 ps, cooled it to 1400 K in 9 ps and then to 100 K, and relaxed it. r²SCAN in our DFT code at 500 eV (PAW, Γ point, dipole correction) then relaxed it for up to 12 steps, towards 0.12 eV/Å. Atoms tagged 0 stayed where the potentials put them, and those tagged 2 moved as one body. The undoped stacks' and crystalline oxides' values were calculated beforehand in our DFT code, with the same PAW files. A threshold shift is the vacuum step of a blank, which is the same stack with a layer of HfO₂, less this stack's. The learned potential is poor for open 4f shells, so it melted La in place of Pm, and only the DFT relaxation tells the two apart. There Pm is trivalent, with its 4f electrons held in the core, so their levels are left out of the gap.", "check_against_measurements": "This method missed its check: for six elements, differences between mean shifts were 0.32 V off, where 0.25 was allowed and predicting no change gives 0.44. That supports a large change's direction, and not its size. The other quantities are unchecked. No measured shift was compared for Pm. No measured shift was compared for Zr.", "limits": "There is no silicon channel, gate metal or fixed charge, and the layer was put at the interface by hand. The potentials have no explicit long-range electrostatics. PET-MAD's energies favour large dipoles more than r²SCAN's do, so it probably exaggerates differences between layers. The slab's free faces can set its gap. The melt's height is fixed by an assumed volume for each oxide, which the added thickness mostly repeats.", "note": "This is one small glass. Its step scatters from glass to glass by 0.6 to 1.2 V, depending on the layer, so only the mean of many is a prediction. A state's shares are as our DFT code divides it among the atoms, and another division would give other shares.", "caution": "Some of these results are doubtful; see the notes after them.", "zero_of_the_shifts": "The blank only adds HfO₂ to HfO₂, which should shift nothing, yet its vacuum step lies 0.26 ± 0.05 V from that of the stack with no layer, for an unknown cause. So the zero of these shifts is unsure by about that much, and those from the blank were mostly more negative than the measured ones. This layer's mean shift is negative from the blank and positive from the stack with no layer, so the calculation doesn't show which way it moves a threshold.", "threshold_shift_of_all_cells_V": {"mean": -0.224, "standard_error": 0.069, "cells": 126, "mean_from_the_stack_with_no_layer": 0.037}, "r2SCAN": {"vacuum_step_hafnia_less_silica_eV": -1.028, "slab_gap_eV": 4.099, "highest_filled_state_shares": {"O": 0.96, "Si": 0.0, "Hf": 0.04, "Zr": 0.0, "Pm": 0.0}, "lowest_empty_state_shares": {"O": 0.41, "Si": 0.01, "Hf": 0.12, "Zr": 0.44, "Pm": 0.02}, "threshold_shift_V": -0.668, "largest_force_left_eV_per_angstrom": 0.079, "dopants": {"Pm": {"effective_coordination_number": 4.51, "oxygen_bond_angstrom": 2.328, "share_of_its_oxygens_on_Si": 0.5, "share_of_its_oxygens_on_Hf": 0.4}, "Zr": {"effective_coordination_number": 5.48, "oxygen_bond_angstrom": 2.089, "share_of_its_oxygens_on_Si": 0.12, "share_of_its_oxygens_on_Hf": 0.76}}, "Si_O_Si_bridges": 44, "oxygens_on_one_Si": 8, "O_O_bonds": 0}, "structure_from_the_learned_potentials": {"cell_angstrom": [10.5, 10.5, 29.0], "elements": "O O O O O Si Si O O O O O O O Si O O Si O O O Si Si Si Si O O Si O O O Si O Si O O O O O O O Si O O O Si O Si O O Si Si O O Si O Si O O Si Si O O O Si O Si O O Si O Si O O O O Hf Hf O Hf Hf O O O O O O O O Hf O O Hf Hf O Hf O Hf Hf O O O Hf O Hf Hf O Hf O Hf O O O O Hf O Hf Hf O Hf O Hf O Hf O O O O O O O O O O O O O O O Hf Hf Hf O O O Zr O O O O Zr O O Zr O O Pm O O Zr O Zr Zr Pm O O O", "tags": "00010000110000011110000101110100111110010010011010111110110100111001111021121221221111122221212221111121122211212212122211121112221211222121211211111111111111111111111", "positions_angstrom": [[8.595, 2.858, 5.184], [7.49, 2.323, 7.494], [4.572, 2.184, 7.778], [5.302, 6.144, 10.795], [8.938, 7.068, 8.435], [7.246, 3.088, 6.085], [4.482, 1.883, 6.189], [7.182, 4.684, 6.368], [7.486, 5.026, 10.88], [6.067, 1.027, 9.8], [0.291, 10.341, 7.848], [3.583, 8.041, 5.732], [9.866, 8.601, 6.142], [5.073, 6.066, 6.296], [10.054, 2.414, 5.786], [9.992, 4.642, 11.586], [3.952, 4.8, 12.682], [5.108, 2.309, 9.326], [3.869, 2.461, 10.366], [5.875, 2.416, 5.505], [7.478, 7.368, 6.334], [3.532, 6.531, 6.336], [8.811, 2.454, 8.416], [2.348, 8.417, 12.002], [6.568, 6.095, 6.871], [9.148, 3.73, 9.357], [2.326, 0.626, 9.741], [2.336, 1.956, 10.688], [2.935, 6.519, 7.857], [3.216, 5.021, 10.064], [10.207, 0.818, 5.448], [3.209, 9.513, 6.32], [1.118, 2.97, 10.186], [3.073, 5.084, 14.052], [1.496, 5.232, 13.789], [3.032, 9.439, 15.991], [8.985, 1.135, 9.343], [2.65, 5.409, 5.522], [6.499, 6.269, 8.492], [5.855, 3.777, 9.379], [4.184, 0.282, 5.944], [2.167, 3.931, 6.063], [0.809, 5.451, 9.392], [8.343, 9.506, 7.961], [10.048, 2.59, 7.396], [8.605, 8.01, 9.865], [2.026, 1.806, 12.252], [9.527, 10.202, 8.858], [8.962, 7.079, 11.111], [0.786, 3.398, 5.36], [3.853, 5.739, 11.365], [4.978, 9.606, 13.252], [9.756, 9.166, 10.042], [2.129, 8.698, 10.405], [0.047, 4.182, 10.081], [2.064, 4.099, 7.698], [3.025, 9.683, 9.489], [3.504, 9.384, 12.618], [1.741, 9.798, 5.724], [8.683, 5.632, 11.758], [8.673, 8.107, 7.166], [3.147, 9.31, 7.922], [1.052, 8.406, 12.926], [4.565, 9.477, 9.963], [6.014, 9.977, 10.44], [3.262, 2.797, 5.659], [2.335, 5.307, 8.768], [7.154, 8.82, 10.086], [6.033, 10.02, 12.069], [6.288, 5.282, 9.82], [8.362, 5.988, 13.312], [0.245, 10.005, 6.258], [4.017, 2.601, 23.749], [7.922, 0.457, 18.207], [5.181, 0.795, 18.197], [1.576, 2.6, 23.81], [9.291, 0.943, 19.637], [2.725, 4.349, 23.384], [9.225, 7.849, 21.796], [1.428, 9.526, 17.458], [0.137, 6.099, 22.285], [9.266, 9.604, 23.746], [5.734, 9.395, 16.418], [2.582, 9.606, 19.276], [0.255, 5.949, 16.308], [5.238, 2.579, 20.087], [2.768, 2.616, 19.607], [9.265, 2.604, 23.748], [6.824, 2.602, 23.803], [2.724, 0.849, 23.383], [6.505, 0.852, 21.985], [0.005, 6.065, 20.077], [7.971, 4.351, 23.377], [3.995, 4.38, 19.579], [1.576, 9.598, 23.808], [0.138, 2.601, 22.28], [9.228, 0.858, 21.792], [1.354, 6.096, 18.238], [3.847, 0.756, 19.661], [4.956, 9.583, 20.25], [0.404, 7.917, 18.42], [10.487, 2.576, 20.103], [2.724, 7.848, 23.386], [7.773, 0.575, 15.286], [9.3, 7.755, 19.666], [5.387, 6.102, 22.276], [6.501, 4.352, 21.986], [7.972, 7.85, 23.378], [5.94, 6.341, 16.393], [4.347, 7.852, 16.337], [3.977, 0.852, 21.798], [0.309, 0.695, 18.273], [6.825, 6.102, 23.801], [4.018, 9.604, 23.755], [6.665, 6.33, 18.52], [3.976, 7.855, 21.799], [3.755, 7.93, 19.697], [7.974, 0.852, 23.375], [1.253, 0.85, 21.994], [0.14, 9.599, 22.279], [2.702, 6.097, 19.784], [9.156, 4.444, 19.693], [2.707, 1.016, 17.397], [5.387, 2.601, 22.277], [8.044, 7.83, 15.285], [5.65, 4.331, 18.166], [7.941, 6.139, 20.088], [1.251, 4.352, 21.998], [1.578, 6.099, 23.816], [4.02, 6.102, 23.752], [9.913, 9.606, 20.215], [6.826, 9.602, 23.804], [7.994, 2.884, 16.88], [7.894, 8.053, 18.223], [9.222, 4.357, 21.793], [3.974, 4.355, 21.796], [9.266, 6.101, 23.757], [8.368, 5.17, 17.872], [1.253, 7.846, 21.997], [4.761, 4.416, 16.206], [5.386, 9.602, 22.28], [8.048, 9.551, 16.581], [0.655, 2.873, 16.231], [6.503, 7.852, 21.987], [3.073, 4.586, 17.689], [1.355, 2.426, 18.152], [5.437, 8.151, 13.987], [6.306, 4.466, 14.758], [10.172, 9.32, 16.287], [0.253, 4.257, 18.31], [9.65, 4.258, 16.454], [5.247, 6.052, 20.122], [8.001, 2.711, 19.665], [6.727, 6.591, 14.478], [3.005, 6.936, 11.965], [9.098, 3.461, 14.578], [0.944, 2.966, 13.853], [2.649, 7.556, 17.508], [5.467, 2.429, 16.254], [6.54, 2.286, 18.345], [4.9, 0.373, 14.255], [7.36, 2.506, 15.084], [4.458, 0.487, 16.223], [10.378, 7.464, 14.551], [3.293, 3.694, 14.912], [3.8, 6.147, 15.086], [5.06, 7.677, 18.239]]}, "structure_after_r2SCAN": {"cell_angstrom": [10.5, 10.5, 29.0], "elements": "O O O O O Si Si O O O O O O O Si O O Si O O O Si Si Si Si O O Si O O O Si O Si O O O O O O O Si O O O Si O Si O O Si Si O O Si O Si O O Si Si O O O Si O Si O O Si O Si O O O O Hf Hf O Hf Hf O O O O O O O O Hf O O Hf Hf O Hf O Hf Hf O O O Hf O Hf Hf O Hf O Hf O O O O Hf O Hf Hf O Hf O Hf O Hf O O O O O O O O O O O O O O O Hf Hf Hf O O O Zr O O O O Zr O O Zr O O Pm O O Zr O Zr Zr Pm O O O", "tags": "00010000110000011110000101110100111110010010011010111110110100111001111021121221221111122221212221111121122211212212122211121112221211222121211211111111111111111111111", "positions_angstrom": [[8.595, 2.858, 5.184], [7.49, 2.323, 7.494], [4.572, 2.184, 7.778], [5.328, 6.134, 10.775], [8.938, 7.068, 8.435], [7.246, 3.088, 6.085], [4.482, 1.883, 6.189], [7.182, 4.684, 6.368], [7.507, 4.992, 10.872], [6.07, 0.977, 9.774], [0.291, 10.341, 7.848], [3.583, 8.041, 5.732], [9.866, 8.601, 6.142], [5.073, 6.066, 6.296], [10.054, 2.414, 5.786], [10.049, 4.602, 11.541], [4.047, 4.663, 12.571], [5.121, 2.278, 9.321], [3.889, 2.407, 10.362], [5.875, 2.416, 5.505], [7.478, 7.368, 6.334], [3.532, 6.531, 6.336], [8.811, 2.454, 8.416], [2.339, 8.294, 12.001], [6.568, 6.095, 6.871], [9.173, 3.728, 9.344], [2.334, 0.577, 9.706], [2.357, 1.896, 10.66], [2.935, 6.519, 7.857], [3.266, 4.961, 10.004], [10.207, 0.818, 5.448], [3.209, 9.513, 6.32], [1.158, 2.934, 10.157], [3.162, 4.862, 13.943], [1.586, 4.997, 13.691], [3.161, 9.216, 15.89], [8.988, 1.136, 9.346], [2.65, 5.409, 5.522], [6.499, 6.269, 8.492], [5.883, 3.743, 9.386], [4.184, 0.282, 5.944], [2.167, 3.931, 6.063], [0.825, 5.447, 9.398], [8.343, 9.506, 7.961], [10.048, 2.59, 7.396], [8.621, 7.986, 9.864], [2.047, 1.662, 12.203], [9.527, 10.202, 8.858], [8.971, 7.045, 11.104], [0.786, 3.398, 5.36], [3.887, 5.665, 11.317], [5.024, 9.418, 13.176], [9.747, 9.165, 10.045], [2.128, 8.641, 10.41], [0.093, 4.143, 10.054], [2.064, 4.099, 7.698], [3.022, 9.627, 9.494], [3.529, 9.235, 12.588], [1.741, 9.798, 5.724], [8.747, 5.571, 11.712], [8.673, 8.107, 7.166], [3.147, 9.31, 7.922], [1.06, 8.269, 12.94], [4.568, 9.411, 9.932], [6.02, 9.911, 10.387], [3.262, 2.797, 5.659], [2.335, 5.307, 8.768], [7.157, 8.757, 10.03], [6.059, 9.892, 12.007], [6.307, 5.257, 9.809], [8.497, 5.834, 13.286], [0.245, 10.005, 6.258], [4.159, 2.326, 23.588], [8.063, 0.215, 18.053], [5.357, 0.547, 18.07], [1.717, 2.326, 23.648], [9.446, 0.674, 19.474], [2.866, 4.075, 23.223], [9.366, 7.575, 21.634], [1.544, 9.262, 17.325], [0.278, 5.824, 22.124], [9.407, 9.33, 23.584], [5.866, 9.148, 16.3], [2.713, 9.333, 19.134], [0.334, 5.721, 16.16], [5.393, 2.32, 19.933], [2.911, 2.36, 19.497], [9.406, 2.329, 23.587], [6.965, 2.327, 23.641], [2.865, 0.575, 23.222], [6.646, 0.578, 21.823], [0.138, 5.803, 19.915], [8.112, 4.077, 23.215], [4.128, 4.111, 19.428], [1.717, 9.323, 23.647], [0.28, 2.327, 22.118], [9.369, 0.583, 21.63], [1.472, 5.836, 18.082], [3.987, 0.488, 19.501], [5.089, 9.311, 20.084], [0.533, 7.656, 18.274], [10.643, 2.304, 19.933], [2.866, 7.574, 23.224], [7.865, 0.341, 15.153], [9.428, 7.494, 19.506], [5.528, 5.827, 22.114], [6.642, 4.077, 21.824], [8.113, 7.576, 23.216], [6.063, 6.101, 16.248], [4.454, 7.614, 16.204], [4.118, 0.578, 21.636], [0.457, 0.431, 18.113], [6.966, 5.828, 23.64], [4.159, 9.33, 23.594], [6.793, 6.077, 18.377], [4.117, 7.581, 21.637], [3.88, 7.66, 19.552], [8.115, 0.578, 23.214], [1.394, 0.576, 21.832], [0.281, 9.325, 22.117], [2.831, 5.824, 19.616], [9.28, 4.19, 19.541], [2.883, 0.776, 17.339], [5.528, 2.327, 22.115], [8.1, 7.638, 15.151], [5.776, 4.082, 18.008], [8.068, 5.874, 19.943], [1.392, 4.078, 21.837], [1.719, 5.824, 23.655], [4.162, 5.827, 23.591], [10.048, 9.337, 20.046], [6.967, 9.328, 23.642], [8.117, 2.653, 16.705], [8.014, 7.797, 18.077], [9.364, 4.083, 21.632], [4.115, 4.081, 21.634], [9.407, 5.826, 23.595], [8.49, 4.914, 17.727], [1.394, 7.571, 21.835], [4.885, 4.152, 16.06], [5.528, 9.328, 22.118], [8.107, 9.321, 16.448], [0.789, 2.607, 16.107], [6.644, 7.578, 21.825], [3.19, 4.277, 17.544], [1.502, 2.188, 18.028], [5.488, 7.95, 13.866], [6.429, 4.234, 14.606], [10.282, 9.036, 16.136], [0.367, 4.006, 18.153], [9.764, 4.005, 16.313], [5.38, 5.785, 19.973], [8.158, 2.451, 19.507], [6.787, 6.375, 14.355], [2.982, 6.806, 11.927], [9.249, 3.196, 14.425], [1.049, 2.795, 13.815], [2.76, 7.289, 17.35], [5.601, 2.191, 16.112], [6.69, 2.051, 18.201], [4.99, 0.177, 14.182], [7.484, 2.273, 14.908], [4.59, 0.255, 16.135], [10.364, 7.268, 14.517], [3.396, 3.458, 14.767], [3.919, 5.904, 14.972], [5.173, 7.402, 18.091]]}, "notes_on_the_results": {"known_limit": "Where our DFT code holds a lanthanide's 4f shell in the core, it uses pslibrary's PAW files with an added f projector. That projector was set by agreement with VASP, so a repeat in VASP isn't wholly independent. "}, "run_times": ["melt and quench of 2 cells with the learned potential PET-MAD, 64 runs (167 atoms): 2,367 to 5,759 s each on 4 vCPUs (AMD EPYC, Intel Xeon).", "r²SCAN relaxation in our DFT code, 127 runs (167 atoms): 127 to 958 s each on 16 vCPUs (AMD EPYC, Intel Xeon).", "HSE06 single point in our DFT code, 4 runs (167 atoms): 510 to 1,216 s each on 16 vCPUs (AMD EPYC, Intel Xeon)."]}